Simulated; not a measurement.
{"step": "CuI* + Al* → AlI* + Cu*", "face": "Cu(111)", "about": "Part of a network of reactions for the thermal atomic layer deposition of Cu on itself. The slab was cut from the crystal at rev-vdW-DF2's lattice (a = 3.608 Å), and is 6.2 Å thick, with its lowest 50% of atoms held. In rev-vdW-DF2's tests of this slab with Cl, CO and an adatom, a finer k-mesh than the energies' moved an energy of adsorption by up to 0.02 eV (1.4%), a wider cell (where the site was the same) by 0.03 eV (2.2%), and more held layers by 0.04 eV (3.0%), where the percentages are of those energies' mean size.", "method": "Plane-wave PAW DFT in our DFT code. rev-vdW-DF2 made the structures and vibrations, from starts that learned potentials proposed, and r²SCAN+rVV10, optB88-vdW and RPBE are single points on those structures. optB88-vdW is close kin to rev-vdW-DF2, so their agreement shows little, and RPBE has no dispersion, so it binds large fragments too weakly. A star marks what is adsorbed. Each fragment is alone in its cell on a clean face, where a film that grows is crowded and rough. Energies are electronic, with no zero-point energy unless they say so. The slab is Cu100, with its lowest 50 atoms held, in a cell of 1.41 nm² by 22.5 Å, with a dipole correction. Its k-mesh is 2×2 shifted for structures and 3×3 shifted for energies, which are extrapolated from a Gaussian smearing of 0.2 eV. Each energy had a search for lower electronic states. rev-vdW-DF2's also tested for a magnet, and the other methods have spin only where it found one. Wavenumbers are with the slab held still, so by the reduced mass the stretch of a bond to one of its atoms is too low, by up to about half where that atom is much the lighter. Reactants and products are each at their lowest found, and apart, from runs that aren't among those timed here. For a metal complex that any cycle doses, a whole silane, H2, O2, O3 and N2O, that is only among the forms in which it lands from the gas. Atoms count as bonded within 1.22 times the sum of their covalent radii plus 0.1 Å, and hollows of different stacking aren't told apart.", "search": "The learned potential PET-MAD began 18 scans and 40 guesses with the bonds half made, and refined the lowest, which it also tried at 24 other places. Another learned potential climbed from 32 copies of the lowest tops. DFT tried 4 of the lowest paths, and a lower one may exist. Moves between sites and conformers are taken to be faster than the step. One calculator jumped between all these structures, which is the likely cause of any warning on its trajectory's energy.", "known_errors": ["Against 15 barriers of small molecules on Ru, Rh, Ir and NiAl, derived from measurements (three are those of functionals that match molecular beams, one of them RPBE), the mean absolute error was 0.41 eV (46% of the mean size) in rev-vdW-DF2, 0.50 (55%) in r²SCAN+rVV10, 0.35 (39%) in optB88-vdW and 0.16 (18%) in RPBE. On average rev-vdW-DF2 put the 7 from the gas 0.56 eV (77%) too low, the 5 splittings on the surface 0.29 eV (31%) too low and the 3 recombinations 0.28 eV (22%) too high. In rev-vdW-DF2, 29 differences between them of over 0.2 eV (0.87 on average) were 58% off, and 86% had the right sign. So rev-vdW-DF2 missed our pass mark (0.2 eV and 25%, with differences under 50% off and 85% right in sign). RPBE met it. Trends between faces are barely tested. No measured case had a halogen, a precursor or a large ligand, or was on Mo or a silicide.", "In all 26 whole reactions that were checked against tabulated enthalpies (of metal halides, carbonyls and RuO₄), all four methods put the way from the gaseous precursor to the film too far uphill, by a mean 1.6 to 1.9 eV a molecule (47% to 57% of the mean size). Their spread doesn't show this error, and how it's shared among the steps is unknown.", "A random 162 steps were searched again on PET-MAD alone, about three times as hard and from another seed. In rev-vdW-DF2 its top was over 0.1 eV lower (about 14% of a typical barrier) in 24, and that much higher in 11. Only 10 of the lower ones were converged saddles that lead to the products, and those were at most 0.5 eV lower.", "As a test of the program alone, VASP made r²SCAN+rVV10 single points on the same structures for 1099 steps of smaller fragments without spin. Its barriers differed from our DFT code's by a mean 0.004 eV (0.6% of their mean size), and by at most 0.03."], "outcome": "The top is a saddle that was converged on DFT's forces, with a negative curvature along its mode. DFT relaxations from its two sides gave the structures before and after it. Those could stop at 0.05 eV/Å, so either may be a shelf and no true minimum. It's the highest point of a path of several stages, not all of which DFT followed.", "top_above_the_reactants_eV": {"rev-vdW-DF2": -0.12, "r²SCAN+rVV10": -0.06, "optB88-vdW": -0.15, "RPBE": -0.42, "range": "0.36 eV, 192% of their mean size (0.09 eV without RPBE)"}, "reaction_energy_eV": {"rev-vdW-DF2": -0.18, "r²SCAN+rVV10": -0.1, "optB88-vdW": -0.22, "RPBE": -0.66, "range": "0.56 eV, 193% of their mean size (0.12 eV without RPBE)", "signs": "agree"}, "rates": {"about": "By transition-state theory, at kT/h over the highest in free energy of the top and the two sides, with no tunnelling, diffusion or count of equivalent paths. Where two fragments meet, a constant is per site, and is to be multiplied by both coverages. The adsorbate's atoms vibrate harmonically on a rigid slab, with imaginary modes and those under 50 cm⁻¹ raised to that, which understates the entropy of what is loosely bound.", "°C": [200, 300, 400], "forward": {"rev-vdW-DF2_zero_point_change_to_the_top_eV": 0.0, "rev-vdW-DF2_prefactor_over_the_top_at_300_°C_per_s": "1.1e+12", "log10_rate_constant_per_s": {"rev-vdW-DF2": [13.0, 13.0, 12.9], "r²SCAN+rVV10": [12.7, 12.6, 12.5], "optB88-vdW": [13.0, 13.1, 13.1], "RPBE": [13.0, 13.1, 13.1], "range": [0.3, 0.5, 0.6], "range_without_RPBE": [0.3, 0.5, 0.6]}}, "backward": {"rev-vdW-DF2_zero_point_change_to_the_top_eV": -0.01, "rev-vdW-DF2_prefactor_over_the_top_at_300_°C_per_s": "1.4e+12", "log10_rate_constant_per_s": {"rev-vdW-DF2": [11.2, 11.6, 11.7], "r²SCAN+rVV10": [11.8, 11.9, 11.9], "optB88-vdW": [10.8, 11.3, 11.6], "RPBE": [6.2, 7.5, 8.4], "range": [5.6, 4.4, 3.5], "range_without_RPBE": [1.0, 0.6, 0.3]}}}, "in_rev-vdW-DF2": {"apart": {"CuI*": "Cu to 3 Cu; I to 2 Cu", "Al*": "Al to 3 Cu", "AlI*": "Al to 3 Cu", "Cu*": "Cu to 3 Cu"}, "along_the_path": {"before": {"eV_against_the_top_on_the_structures_mesh": -0.4, "parting_Cu1–I2_Å": 2.58, "forming_I2–Al3_Å": 4.99, "bonded": "Cu to 3 Cu; I to 3 Cu; Al to 3 Cu"}, "top": {"eV_against_the_top_on_the_structures_mesh": 0.0, "parting_Cu1–I2_Å": 2.41, "forming_I2–Al3_Å": 4.03, "bonded": "Cu to 3 Cu; Al to 3 Cu"}, "after": {"eV_against_the_top_on_the_structures_mesh": -0.53, "parting_Cu1–I2_Å": 2.62, "forming_I2–Al3_Å": 2.63, "bonded": "Cu to 3 Cu; Al to 3 Cu"}}, "at_the_top": {"bonds_to_the_slab_Å": {"Cu1–Cu(s)": [2.44, 2.45, 2.5], "Al3–Cu(s)": [2.43, 2.46, 2.46]}, "own_bonds_Å": {"Cu1–I2": 2.41, "Cu1–Al3": 2.46}, "bader_charge_e": 0.54, "bader_charges_e": {"Cu1": -0.09, "I2": -0.35, "Al3": 0.97}, "work_function_eV": {"clean": 5.04, "with_it": 5.32}, "d_band_centre_of_the_bonded_atoms_when_clean_eV": -2.45, "largest_move_of_a_slab_atom_Å": 0.07, "wavenumbers_cm-1": "20i 5 57 79 105 111 216 232 262", "structure_Å": "Cu1 0.00 0.00 1.94; I2 1.23 -0.32 3.99; Al3 -1.14 2.18 1.91; Cu(s) 0.10 -1.46 -0.02; Cu(s) -1.20 0.74 -0.04; Cu(s) 1.38 0.81 0.03; Cu(s) -2.47 3.03 0.03; Cu(s) 0.12 3.05 -0.01"}}, "notes": ["Whatever has over nine atoms other than H, or touched its own image, is in a wider cell than the rest. Each energy is taken against its own cell's clean slab.", "In rev-vdW-DF2, r²SCAN+rVV10, optB88-vdW, RPBE the top lies below the reactants or the products, so the barrier is only the rise to the higher of those."], "notes_on_the_results": {"doubts": ["The minimum just before the top, with the reactants side by side, lies 0.51 eV below them apart, so the barrier from there is that much higher."]}, "run_times": ["a search for a fragment's poses with the learned potential PET-MAD (102 atoms): 257 s on 16 vCPUs (AMD EPYC).", "a search for a step's saddles with the learned potential PET-MAD (103 atoms): 866 s on 16 vCPUs (AMD EPYC).", "rev-vdW-DF2 search for a saddle and its ends in our DFT code, with the learned potential PET-MAD choosing the steps, 2 runs (103 atoms): 1,547 to 2,099 s each on 16 vCPUs (AMD EPYC, Intel Xeon).", "rev-vdW-DF2 relaxation of a slab in our DFT code (100 atoms): 52 s on 16 vCPUs (AMD EPYC).", "rev-vdW-DF2 single point on a slab in our DFT code, with a search for lower electronic states, 3 runs (100 to 103 atoms): 53 to 525 s each on 16 vCPUs (AMD EPYC, Intel Xeon).", "r²SCAN+rVV10 single point on a slab in our DFT code, with a search for lower electronic states, 2 runs (100 to 103 atoms): 388 to 676 s each on 16 vCPUs (Intel Xeon).", "optB88-vdW single point on a slab in our DFT code, with a search for lower electronic states, 2 runs (100 to 103 atoms): 138 to 149 s each on 16 vCPUs (Intel Xeon).", "RPBE single point on a slab in our DFT code, with a search for lower electronic states, 2 runs (100 to 103 atoms): 48 to 140 s each on 16 vCPUs (AMD EPYC, Intel Xeon).", "searches for saddles and their ends with a learned potential, and not DFT (103 atoms): 19 s on one shared H100.", "rev-vdW-DF2 force constants of an adsorbate by finite differences in our DFT code (103 atoms): 1,296 s on 16 vCPUs (Intel Xeon)."]}